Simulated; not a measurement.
{"formula": "PtZn2Al6", "space_group": "Immm", "property": "surface energy and work function", "of": {"face": "(0 1 1)", "termination": "Al, with Zn at 0.43 Å, Al at 0.89 Å and Al at 1.76 Å beneath it as cut"}, "method": {"name": "r²SCAN on a slab", "program": "dft", "known_error": "In our r²SCAN tests, work functions were 0.2 eV too low on average and up to 0.7 (37 faces of 16 crystals), and five elements' mean surface energies within 21% of measurement; compounds' are untested."}, "notes": ["The surface stress is rough: in our test on one face of a metal, it went from 0.8 to 1.9 N/m with the mesh and the thickness.", "The cut breaks 20.8 Zn–Al (2.56 to 2.57 Å) and 17.3 Al–Al (2.97 to 2.98 Å) bonds per nm², for the two new faces together.", "The slab is bare and stoichiometric. A learned potential (PET-OMat) chose its cut and starting positions, from which r²SCAN relaxed it. A reconstruction may have been missed, and no other thickness was tried.", "The values leave out spin–orbit coupling."], "structure": {"cell": {"a": 4.166, "b": 5.91, "c": 12.523}, "sites": [["Pt", "2a", 0, 0, 0], ["Zn", "4i", 0, 0, 0.3324], ["Al", "4h", 0, 0.2524, 0.5], ["Al", "8l", 0, 0.2485, 0.1646]], "relaxed_in": "r²SCAN", "starting_structure": "a guess, made by putting other elements into another crystal's structure, and relaxing or resizing it with learned potentials", "slab": {"atoms": 54, "thickness_A": 16.0, "surface_cell": {"a": 7.23, "b": 8.33, "gamma": 106.7}}}, "values": {"surface_energy_J_per_m2": 1.41, "work_function_eV": 4.45, "tensile_surface_stress_averaged_over_directions_N_per_m": 0.7, "outer_atoms_move_out_from_slab_middle_A": {"Al": -0.14}}, "ground_state": {"method": "r²SCAN", "program": "dft", "energy_above_hull_meV_per_atom": 0, "magnetic_order": "none"}, "notes_on_the_results": {"notes": ["Relaxing doubles the face's cell."]}, "run_times": {"this_property": ["The learned potential PET-OMat, first guess at the structure, which DFT may not use (9 atoms): 10 s on 4 vCPUs (Intel Xeon).", "The learned potential PET-OMat, screening and relaxations of candidate slabs, 4 runs (at most 112 atoms): from 35 s (1 face) to 6.2 min (14 faces) on 16 vCPUs, summing to 9.9 min.", "r²SCAN relaxation in a fixed cell, 3 runs (cell with vacuum): from 16 s (27 atoms, 63 k-points, 4 steps) to 65 s (54 atoms, 25 k-points, 5 steps) on 16 vCPUs (AMD EPYC), summing to 1.7 min.", "r²SCAN single point, 6 runs: from 20 s (27 atoms, 130 k-points, cell with vacuum) to 2.1 min (54 atoms, 56 k-points, cell with vacuum) on 16 vCPUs, summing to 5.2 min.", "Together these used 4.5 vCPU-hours.", "These runs were for 3 cuts of its faces together."]}}